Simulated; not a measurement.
{"fragment": "OH", "formula": "HO", "covered_by": "acac*, 2 in the cell, or 1.3 a nm²", "abbreviations": {"acac": "acetylacetonate, C5H7O2"}, "face": "Rh(111)", "about": "Part of a network of reactions for the thermal atomic layer deposition of Rh on itself. The slab was cut from the crystal at rev-vdW-DF2's lattice (a = 3.811 Å), and is 6.6 Å thick, with its lowest 50% of atoms held. In rev-vdW-DF2's tests of this slab with Cl, CO and an adatom, a finer k-mesh than the energies' moved an energy of adsorption by up to 0.01 eV (0.6%), a wider cell (where the site was the same) by 0.04 eV (2.1%), and more held layers by 0.06 eV (3.0%), where the percentages are of those energies' mean size. The clean slab has no moment in rev-vdW-DF2, but r²SCAN+rVV10 has a magnetic state that is 3 meV an atom lower, which isn't used.", "method": "Plane-wave PAW DFT in our DFT code. rev-vdW-DF2 made the structures and vibrations, from starts that learned potentials proposed, and r²SCAN+rVV10, optB88-vdW and RPBE are single points on those structures. optB88-vdW is close kin to rev-vdW-DF2, so their agreement shows little. RPBE has no dispersion, so it binds large fragments too weakly, to the slab and to each other. A star marks what is adsorbed. Energies are electronic, with no zero-point energy unless they say so. PET-MAD ran with D3 dispersion. The slab is Rh100, with its lowest 50 atoms held, in a cell of 1.57 nm² by 25 Å, with a dipole correction. Its k-mesh is 2×2 shifted for structures and 3×3 for energies, which are extrapolated from a Gaussian smearing of 0.2 eV. Each energy had a search for lower electronic states. rev-vdW-DF2's also tested for a magnet, and the other methods have spin only where it found one. In a bond or a structure the slab's atoms are marked (s) and the layer's (l), and z is from the slab's highest atom under the layer alone. Atoms count as bonded within 1.22 times the sum of their covalent radii plus 0.1 Å, and hollows of different stacking aren't told apart. Wavenumbers are with the slab held still, so by the reduced mass the stretch of a bond to one of its atoms is too low, by up to about half where that atom is much the lighter. The layer is held still too, so the stretch of a heavy atom's bond to one of its light atoms can be several times too low. The layer's copies are spectators, and whatever the equation names is added to them. Every structure has that same count, which stay whole on the slab but are arranged anew, and its energy is taken against the layer alone, as its own search arranged it, which needn't be the lowest way. What is added can squeeze the spectators into the rest of a small cell, which can cost more than on a wide face at this coverage. Only a metal atom that is added, bare or in a complex, may bond to spectators, and not if one of its ligands is their like. Any other bond to one counts as another species, and so as another step. Whether such a layer would form, or last at a process's temperature, isn't tested here.", "the_layer_alone_in_rev-vdW-DF2": {"copies_by_their_bonds": {"C to 1 Rh (×3); O to 1 Rh; O to 2 Rh": 2}}, "known_errors": ["Against 9 binding energies of H, O and small molecules on Ru, Rh and Ir, derived from measurements, the mean absolute error was 0.33 eV (29% of the mean size) in rev-vdW-DF2, 0.49 (43%) in r²SCAN+rVV10, 0.33 (29%) in optB88-vdW and 0.29 (25%) in RPBE. In rev-vdW-DF2, all of them were too strong. RPBE's error is mostly that of NH₃ and two alkanes, which it binds too weakly or not at all. In rev-vdW-DF2, 7 differences between them of over 0.2 eV (0.61 on average) were 25% off, and 100% had the right sign. So rev-vdW-DF2 missed our pass mark (0.2 eV and 25%, with differences under 50% off and 85% right in sign). Trends between faces are barely tested. No measured case had a halogen, a precursor or a large ligand, or was on Mo or a compound.", "That check is of clean faces. Among spectators only two values were checked, water's binding among O on Ru and CO's barrier to burning among O on Rh (with 0.44 of a layer, against the measured 0.5), and the mean absolute error was 0.18 eV (20% of the mean size) in rev-vdW-DF2, 0.33 (37%) in r²SCAN+rVV10, 0.18 (21%) in optB88-vdW and 0.27 (30%) in RPBE. These are too few for a pass.", "A lower arrangement may exist. A fragment that is no step's reactant has seldom had such a start.", "Of 161 random states and tops on covered faces, a search twice as long from another seed found one lower by over 0.1 eV for 29 (18%), by 1.12 eV at most, and only a higher one for 25. It found one for 1 of the 2 that had none.", "In 14 random cases with no spin in the narrower cells, VASP's r²SCAN+rVV10 gave the saddles' heights over their two ends within 0.008 eV of this program's on average (1.0% of their mean size), and 0.04 eV at worst."], "search": "The learned potential PET-MAD relaxed 73 starts, and then 32 changes to the lowest. Some were set aside, as a spectator broke up (6 starts); it bonded to a spectator (4 starts). Another learned potential relaxed the lowest again. DFT relaxed 4 of the proposed structures.", "reaction": "H2O(g) → OH* + 0.5 H2(g)", "its_energy_eV": {"covered": {"rev-vdW-DF2": -0.15, "r²SCAN+rVV10": -0.28, "optB88-vdW": -0.19, "RPBE": 0.43, "range": "0.71 eV, 270% of their mean size (0.13 eV without RPBE)", "signs": "differ, but only by RPBE's"}, "clean": {"rev-vdW-DF2": -0.02, "r²SCAN+rVV10": -0.18, "optB88-vdW": -0.05, "RPBE": 0.53}}, "rise_from_the_clean_face_eV": {"rev-vdW-DF2": -0.14, "r²SCAN+rVV10": -0.09, "optB88-vdW": -0.14, "RPBE": -0.1, "range": "0.05 eV, 43% of their mean size (0.05 eV without RPBE)", "signs": "agree"}, "in_rev-vdW-DF2": {"bonded": "O to 2 Rh", "bonded_on_the_clean_face": "O to 3 Rh", "bonds_to_the_slab_Å": {"O1–Rh(s)": [2.11, 2.12]}, "own_bonds_Å": {"O1–H2": 0.99}, "bader_charge_e": -0.41, "bader_charges_e": {"O1": -0.99, "H2": 0.58}, "work_function_eV": {"the_layer_alone": 4.63, "with_it": 4.64}, "wavenumbers_cm-1": "227 234 405 806 883 3400", "to_the_nearest_spectators_Å": ["H2–O(l) 1.85", "O1–H(l) 2.62"], "structure_Å": "O1 0.00 0.00 1.51; H2 -0.76 0.47 1.92; Rh(s) 0.66 1.17 -0.14; Rh(s) -0.68 -1.14 -0.13; O(l) -2.31 1.49 1.86; H(l) 0.98 -2.28 2.35"}, "notes": ["Some of the clean face's values are from a cell of another width."], "run_times": ["a search for a fragment's layers with the learned potential PET-MAD (226 atoms): 5,466 s on 16 vCPUs (AMD EPYC).", "anneals by molecular dynamics, and relaxations with a learned potential, and not DFT (128 atoms): 128 s on one shared H100.", "relaxations with a learned potential, and not DFT, 2 runs (128 to 130 atoms): 2 s each on one shared H100.", "rev-vdW-DF2 relaxation of a slab in our DFT code, 8 runs (128 to 130 atoms): 183 to 719 s each on 16 vCPUs (AMD EPYC, Intel Xeon).", "rev-vdW-DF2 single point on a slab in our DFT code, with a search for lower electronic states, 4 runs (128 to 130 atoms): 55 to 1,309 s each on 16 vCPUs (AMD EPYC).", "a search for a fragment's poses with the learned potential PET-MAD (102 atoms): 119 s on 16 vCPUs (AMD EPYC).", "a search for a fragment's poses among spectators with the learned potential PET-MAD (130 atoms): 416 s on 16 vCPUs (Intel Xeon).", "r²SCAN+rVV10 single point on a slab in our DFT code, with a search for lower electronic states, 2 runs (128 to 130 atoms): 434 to 1,293 s each on 16 vCPUs (AMD EPYC, Intel Xeon).", "optB88-vdW single point on a slab in our DFT code, with a search for lower electronic states, 2 runs (128 to 130 atoms): 114 to 144 s each on 16 vCPUs (AMD EPYC).", "RPBE single point on a slab in our DFT code, with a search for lower electronic states, 2 runs (128 to 130 atoms): 85 to 96 s each on 16 vCPUs (AMD EPYC).", "rev-vdW-DF2 force constants of an adsorbate by finite differences in our DFT code (130 atoms): 1,346 s on 16 vCPUs (Intel Xeon)."]}